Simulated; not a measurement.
{"formula": "KCd2AlF8", "space_group": "P2/m", "property": "spin–orbit splittings at the band edges", "method": {"name": "r²SCAN with spin–orbit coupling", "program": "dft", "known_error": "In our tests on 11 semiconductors with no atom heavier than tellurium, r²SCAN's split-off energies were typically 5% under the measured ones (in Carrier and Wei, arXiv:cond-mat/0403409), while its gaps are usually too narrow, and its spin splittings have had only one test against measurement (Sakano et al., arXiv:1205.3005)."}, "notes": ["The bands, and so the gap, were made self-consistent with spin–orbit coupling, with no atom moved.", "The crystal has an inversion, which with time reversal keeps every level twofold, so no band's spins are split.", "Coordinates of k are in the reciprocal axes of the conventional cell.", "The remaining notes are on the crystal's structure and ground state.", "The gap of a halide in r²SCAN is typically 25 to 35% too narrow, by our tests."], "structure": {"cell": {"a": 4.921, "b": 7.038, "c": 4.896, "beta": 91.15}, "sites": [["K", "1a", 0, 0, 0], ["Cd", "2l", 0.5, 0.259, 0.5], ["Al", "1b", 0, 0.5, 0], ["F", "2m", 0.2675, 0, 0.5921], ["F", "2n", 0.248, 0.5, 0.712], ["F", "4o", 0.2017, 0.3187, 0.1642]], "relaxed_in": "r²SCAN", "starting_structure": "a calculated one from the Alexandria database"}, "values": {"r²SCAN_gap_without_the_coupling_eV": 4.26, "r²SCAN_gap_with_the_coupling_eV": 4.26, "valence_top_at": "zone-boundary point k = (0, 0.5, 0)", "conduction_bottom_at": "Γ", "valence_spin_splitting_meV": 0, "valence_spin_splitting_coefficient_α_eV_Å": 0, "conduction_spin_splitting_meV": 0, "conduction_spin_splitting_coefficient_α_eV_Å": 0}, "ground_state": {"method": "r²SCAN", "program": "dft", "energy_above_hull_meV_per_atom": 84, "magnetic_order": "none"}, "notes_on_the_results": {"notes": ["Without the coupling, neither edge is a threefold level that lies clear of the other bands, so no split-off energy is given."]}, "run_times": {"this_property": ["r²SCAN+SOC single point with band energies (12 atoms, 60 k-points, with a search for the band edges over many further k-points): 18 s on 16 vCPUs (Intel Xeon)."]}}